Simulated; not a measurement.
{"formula": "La2BiH2I", "space_group": "P-3m1", "property": "effective masses", "method": {"name": "r²SCAN without spin–orbit coupling or phonons, as the bare bands' conductivity masses, averaged over each edge's carriers at 300 K", "program": "The DFT code and BoltzTraP2 26.3.1"}, "notes": ["A carrier's mass is the harmonic mean over directions.", "The distance to the next band is the least at one k-point, among the states within 0.1 eV of the edge.", "Spin–orbit coupling on its heavy atoms can change the masses markedly.", "Spin–orbit coupling splits a degenerate valence top, and can make the holes' density-of-states mass lighter.", "The remaining notes are on the crystal's structure and ground state.", "Without spin–orbit coupling, the gap in r²SCAN of a compound of Pb, Bi or Po can be far wider than the real one, as it is in PbTe and Bi₂Te₃.", "With spin–orbit coupling a gap in r²SCAN is usually too narrow, so it needn't be nearer the real one than the gap without."], "caution": "Some of these results are doubtful; see the notes after them.", "structure": {"cell": {"a": 4.289, "c": 9.192}, "sites": [["La", "2d", "1/3", "2/3", 0.2288], ["Bi", "1a", 0, 0, 0], ["H", "2d", "1/3", "2/3", 0.746], ["I", "1b", 0, 0, 0.5]], "relaxed_in": "r²SCAN", "starting_structure": "a calculated one from the Alexandria database"}, "values": {"electron_mass_mₑ": 0.47, "electron_masses_by_direction_mₑ": {"in the ab plane": 0.43, "along c": 0.58}, "electron_density_of_states_mass_mₑ": 0.57, "effective_density_of_conduction_states_at_300_K_per_cm3": 1.1e+19, "conduction_bottom_at": "Γ", "distance_to_the_next_conduction_band_eV": 0.33, "hole_mass_mₑ": 3.9, "hole_masses_by_direction_mₑ": {"in the ab plane": 2.8, "along c": 18}, "hole_density_of_states_mass_mₑ": 7.0, "effective_density_of_valence_states_at_300_K_per_cm3": 4.7e+20, "valence_top_at": "Γ", "distance_to_the_next_valence_band_eV": 0.0}, "ground_state": {"method": "r²SCAN", "program": "dft", "energy_above_hull_meV_per_atom": 53, "magnetic_order": "none"}, "notes_on_the_results": {"notes": ["Two bands meet at the valence top, to within 5 meV."], "on_the_method": {"known_error": "We have no test on bands as narrow as its holes', whose masses depend strongly on the functional, and whose real carriers often hop as small polarons."}}, "run_times": {"this_property": ["r²SCAN single point with band energies, 3 runs (6 atoms, 81 k-points): from 9 s (bands at 54 k-points) to 17 s (bands at 256 k-points) on 4 vCPUs (Intel Xeon), summing to 36 s.", "r²SCAN single point with band energies, 3 runs (6 atoms, 81 k-points): from 5 s to 9 s (both of those: bands at 320 k-points) on 16 vCPUs (Intel Xeon), summing to 20 s.", "BoltzTraP2, band interpolation and Boltzmann transport (6 atoms, 6 bands, 587 irreducible k-points): 33 s on 4 vCPUs (Intel Xeon).", "Together these used 9.9 vCPU-minutes."]}}